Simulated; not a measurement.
{"formula": "PdAu3Ga2", "space_group": "C2/m", "property": "plasma frequency and Fermi velocity", "method": {"name": "r²SCAN", "program": "The DFT code and BoltzTraP2 26.3.1", "known_error": "In our tests on 28 metals, its plasma frequencies missed the measured ones by 13% in the median and were mostly too high, most of all in the magnets Fe and FeSn, at 1.7 and 2.6 times the measured."}, "notes": ["BoltzTraP2 interpolated the bands from 6080 irreducible k-points. The sums over the Fermi surface are at 300 K, without spin–orbit coupling. The plasma frequency is Drude's, unscreened. All electrons are taken to have one mean free path λ, which isn't calculated. Correlations that make electrons heavier are left out."], "structure": {"cell": {"a": 13.307, "b": 3.758, "c": 9.36, "beta": 121.23}, "sites": [["Pd", "4i", 0.1316, 0, 0.067], ["Au", "4i", 0.0253, 0, 0.3421], ["Au", "4i", 0.2934, 0, 0.6351], ["Au", "4i", 0.3728, 0, 0.3787], ["Ga", "4i", 0.2131, 0, 0.8643], ["Ga", "4i", 0.4906, 0, 0.1319]], "relaxed_in": "r²SCAN", "starting_structure": "a calculated one from the Alexandria database"}, "values": {"plasma_frequency_eV": 5.49, "rms_fermi_velocity_1e5_m_per_s": 8.53, "resistivity_times_mean_free_path_1e-16_ohm_m2": 14.6, "lowest_plasma_frequency_eV": 4.97, "highest_plasma_frequency_eV": 5.91, "resistivity_times_mean_free_path_along_best_axis_1e-16_ohm_m2": 12.5, "resistivity_times_mean_free_path_along_worst_axis_1e-16_ohm_m2": 17.9}, "ground_state": {"method": "r²SCAN", "program": "dft", "energy_above_hull_meV_per_atom": 72, "magnetic_order": "none"}, "notes_on_the_results": {"notes": ["The plasma frequency is 5.91 eV along b, 5.56 at 3° from a and 4.97 at 3° from the normal to the ab plane, with a root mean square of 5.49. On their own k-mesh, these sums have 0.26 states per eV and atom at the Fermi level.", "The resistivity times λ is 12.5 × 10⁻¹⁶ Ω m² along b, 14.3 at 12° from a and 17.9 at 12° from the normal to the ab plane, with a harmonic mean of 14.6."]}, "run_times": {"this_property": ["r²SCAN single point with band energies, 16 runs (12 atoms, 240 k-points): from 15 s (bands at 263 k-points) to 61 s (bands at 993 k-points) on 16 vCPUs, summing to 8.8 min.", "BoltzTraP2, band interpolation and Boltzmann transport, 4 runs (12 atoms): from 8 s (6 bands, 263 irreducible k-points) to 27 s (6 bands, 1,986 irreducible k-points) on 4 vCPUs (AMD EPYC), summing to 54 s.", "BoltzTraP2, band interpolation and Boltzmann transport (12 atoms, 6 bands, 6,080 irreducible k-points): 2.4 min on 32 vCPUs (AMD EPYC).", "Together these used 3.7 vCPU-hours."]}}